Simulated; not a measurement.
{"formula": "Rh3Pt4Zn2", "space_group": "C2/m", "property": "magnetic ground state among collinear orders", "method": {"name": "r²SCAN", "program": "dft", "known_error": "On metals with no moment on V to Ni or in an f shell in our tests, it told rightly whether a magnet has a net moment or is an antiferromagnet in 4 of 7, gave moments to 7 of 18 that have no magnetic order, and made weak magnets' moments several times too large. Its competing phases and elements may have used any of our builds. Put on one zero, their energies agreed within 0.13 meV per atom in nine of ten, but about one magnetic run in fifty ended in another state."}, "notes": ["The moments are spins alone, and a site's is that within a sphere whose radius is about 0.4 of its atom's shortest bond.", "A label such as Rh1 counts that element's sites, in the structure's order.", "The values with spin–orbit coupling rest on a further run, with no atom moved and the spins started along c. All the others leave it out.", "The polarisation is averaged over about 0.1 eV."], "caution": "Some of these results are doubtful; see the notes after them.", "values": {"magnetic_order": "ferromagnetic", "kind_of_order_is_decided_in_this_method": false, "net_moment_μB_per_formula_unit": 0.57, "magnetisation_T": 0.052, "site_moments_μB": {"Rh1": 0.23, "Rh2": 0.08, "Pt1": 0.04, "Pt2": 0.06}, "spin_polarisation_at_fermi_level_percent": 12, "with_spin_orbit": {"sizes_of_spin_moments_μB": {"Rh": 0.0}, "net_spin_moment_μB_per_formula_unit": 0.0}, "without_it_on_the_same_k_points": {"sizes_of_spin_moments_μB": {"Rh": {"from": 0.09, "to": 0.2}}, "net_spin_moment_μB_per_formula_unit": 0.53}, "list_of_orders": [{"order": "parallel spins (0.1 μB on Rh)", "energy_meV_per_magnetic_atom": 0}, {"order": "no moments", "energy_meV_per_magnetic_atom": 0.6}]}, "structure": {"cell": {"a": 8.579, "b": 3.864, "c": 8.19, "beta": 108.04}, "sites": [["Rh", "2a", 0, 0, 0], ["Rh", "4i", 0.3353, 0, 0.451], ["Pt", "4i", 0.0003, 0, 0.3306], ["Pt", "4i", 0.3336, 0, 0.1105], ["Zn", "4i", 0.3318, 0, 0.7769]], "relaxed_in": "r²SCAN", "starting_structure": "a calculated one from the Alexandria database"}, "ground_state": {"method": "r²SCAN", "program": "dft", "energy_above_hull_meV_per_atom": 50}, "notes_on_the_results": {"notes": ["By their coarse meshes of k-points, the list's energies can be several meV off.", "The magnetic order is undecided, since the lowest states are too close to rank with confidence. One of them has no moments, and the values are for another. DFT often gives a metal weak moments that the real one lacks, so this one's may not be real.", "No state is clearly lower than this one, of those found from 11 collinear starts. The list's distances and energies, per magnetic atom, are from rougher runs with fewer k-points, on the structure relaxed from parallel spins. With the full k-points, and relaxed only where that promised a gain, the best other state lies 0.4 meV per magnetic atom higher. One rougher run, whose opposed spins are slight within the atomic spheres, ended 0.1 meV per magnetic atom below parallel spins, and isn't counted among the other states. The atoms that count as magnetic here are 1/3 of the Rh.", "Its states at the Fermi level have no value with spin–orbit coupling, since the ground state and the further runs with it and without it don't all have the same net moment, which may or may not be the coupling's doing.", "The moments vanish in a run with spin–orbit coupling, so the magnetic order that is given may exist only without it."]}}